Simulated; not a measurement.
{"formula": "YAu2Ga4", "space_group": "Pnma", "property": "orbital make-up of the electronic states", "method": {"name": "r²SCAN, with Löwdin's projections of the states", "program": "our DFT code", "known_error": "In our tests on 61 crystals, our DFT code and VASP agreed within 0.05 eV on a centre and 1 point on a share nine times in ten, but another choice of orbitals often changes a share by 10 to 60% of itself, and typically moves a centre by 0.1 eV, or by 0.3 for an early metal's d and 0.7 for a metal's p."}, "notes": ["Our DFT code projects the states on free atoms' orbitals, made orthogonal by Löwdin's method, and our own script averages over energy, so counts and shares are approximate.", "A shell's centre is the mean energy of the middle 80% of its filled states, over all its element's atoms, and its marks are the means around their 10% and 90% points. Its count includes its share of the bonds, so a formally empty shell has one too.", "Energies are from the Fermi level, and states are counted down to −12 eV, or −17 for Y 4d, Ga 4s and Ga 4p. A shell may have gaps between its marks, so its centre is a mean and needn't be a level. Weight in a distant band can pull a mark far out, and the centre too.", "Densities of states are of both spins, and are converged to about 5%, except beside narrow peaks and in dips. Those at the Fermi level are averaged over about 0.1 eV, so beside a steep edge they take in its tail.", "The rest of the states lies in shells that aren't named, such as most elements' outer s, or in no orbital, as between the atoms. Most metals' empty p shells aren't projected on, so their neighbours' counts and shares take in part of that weight.", "The d shell of Y is wide enough to take in part of the neighbours' states, so its weight in the filled states and at the Fermi level can be too high.", "These states are calculated without spin–orbit coupling, which would split Au 5d."], "structure": {"cell": {"a": 17.104, "b": 4.359, "c": 6.927}, "sites": [["Y", "4c", 0.1426, 0.25, 0.0222], ["Au", "4c", 0.2136, 0.25, 0.5378], ["Au", "4c", 0.4681, 0.25, 0.7444], ["Ga", "4c", 0.0623, 0.25, 0.4623], ["Ga", "4c", 0.3132, 0.25, 0.2383], ["Ga", "4c", 0.3171, 0.25, 0.8296], ["Ga", "4c", 0.4611, 0.25, 0.3627]], "relaxed_in": "r²SCAN", "starting_structure": "a calculated one from the Alexandria database"}, "values": {"filled_shells": {"Y 4d": {"electrons_per_atom": 2.2, "centre_eV": -3.0, "lower_mark_eV": -7.8, "upper_mark_eV": -0.5}, "Au 5d": {"electrons_per_atom": 9.5, "centre_eV": -5.79, "lower_mark_eV": -7.0, "upper_mark_eV": -4.3}, "Ga 4s": {"electrons_per_atom": 1.2, "centre_eV": -6.72, "lower_mark_eV": -9.9, "upper_mark_eV": -1.8}, "Ga 4p": {"electrons_per_atom": 2.2, "centre_eV": -3.84, "lower_mark_eV": -8.4, "upper_mark_eV": -0.8}}, "states_at_the_fermi_level_per_eV_per_atom": 0.25, "mean_states_per_eV_per_atom_in_ranges_from_the_fermi_level": {"−1.5 to 0 eV": 0.35, "−0.3 to 0 eV": 0.25, "0 to 0.3 eV": 0.22, "0 to 1.5 eV": 0.32}, "shares_at_the_fermi_level_percent": {"Ga 4p": 44, "Y 4d": 25, "Ga 4s": 15, "Au 5d": 8, "the rest": 8}, "states_at_the_fermi_level_per_eV_per_atom_of_its_element": {"Y 4d": 0.44, "Au 5d": 0.067, "Ga 4s": 0.065, "Ga 4p": 0.19}}, "ground_state": {"method": "r²SCAN", "program": "our DFT code", "energy_above_hull_meV_per_atom": 8, "magnetic_order": "none"}, "notes_on_the_results": {"notes": ["Within 1.5 eV of the Fermi level the density of states, per eV and atom and averaged over about 0.1 eV, is highest (0.56) at the upper end of that range. Within 1.5 eV of the Fermi level it is lowest (0.19) at +0.55 eV."]}, "run_times": {"this_property": ["Our DFT code, r²SCAN single point with density of states (28 atoms, 120 k-points, 600-point k-mesh for the density of states): 3.6 min on 16 vCPUs (Intel Xeon)."]}}